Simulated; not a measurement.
{"formula": "K2In2GeO6", "space_group": "C2/m", "property": "band gap", "method": {"name": "HSE06, without phonons or spin–orbit coupling, but for the values that name the coupling", "program": "dft", "known_error": "In our tests on 31 oxides and halides of Zn, Cd, Ga, In, Ge, Sn or Sb, HSE06's gap was nearly always narrower than the measured one, by 0.55 eV on average."}, "notes": ["HSE06's band edges were sought on its k-mesh, at points where the ground state's bands lie at or near their edges, and where its own levels pointed to a narrower gap. So a place that symmetry doesn't fix is usually taken from those bands, and is only rough.", "Coordinates of k are in the reciprocal axes of the conventional cell."], "structure": {"cell": {"a": 5.472, "b": 9.385, "c": 6.501, "beta": 106.6}, "sites": [["K", "4g", 0, 0.1694, 0], ["In", "4h", 0, 0.3346, 0.5], ["Ge", "2c", 0, 0, 0.5], ["O", "4i", 0.238, 0, 0.3305], ["O", "8j", 0.207, 0.151, 0.6712]], "relaxed_in": "r²SCAN", "starting_structure": "a calculated one from the Alexandria database"}, "values": {"band_gap_eV": 3.94, "gap_type": "indirect", "valence_top_at": "near k = (0.27, 1, −0.23)", "conduction_bottom_at": "Γ", "least_direct_gap_eV": 4.05, "least_direct_gap_at": "Γ", "band_gap_with_spin_orbit_eV": 3.94}, "ground_state": {"method": "r²SCAN", "program": "dft", "energy_above_hull_meV_per_atom": 65, "band_gap_eV": 2.97, "magnetic_order": "none"}, "notes_on_the_results": {"notes": ["Spin–orbit coupling doesn't change the gap in r²SCAN on this structure, and so is taken not to change HSE06's."]}, "run_times": {"this_property": ["HSE06 single point with band energies (11 atoms, 63 k-points, bands at 7 k-points): 31 s on 16 vCPUs (Intel Xeon).", "r²SCAN+SOC single point with band energies (11 atoms, 63 k-points, with a search for the band edges over many further k-points): 23 s on 16 vCPUs (Intel Xeon).", "Together these used 14 vCPU-minutes.", "Of these, the runs added for a study of the band edges with spin–orbit coupling (methods run: r²SCAN+SOC) used 6.1 vCPU-minutes.", "A calculation may also rest on runs that weren't added for it."]}}